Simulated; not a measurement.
{"material": "amorphous Si₀.₇Ca₀.₃O₁.₀₃N₀.₄₄ on GaN", "family": "amorphous insulators on GaN and silicon carbide", "design": {"channel": "GaN", "host": "Si", "guest": "Ca", "share": 0.3, "nitrogen": 0.3}, "what": "one cell of amorphous Si₀.₇Ca₀.₃O₁.₀₃N₀.₄₄", "formula": "Ca15N22O52Si35", "method": "Quenched from the melt with the learned potential PET-MAD, which also gave the vibrations, and relaxed with its cell in r²SCAN (our DFT code). The gap with vibrations is from one snapshot, so its difference from the gap at rest is noisy. A gap is at Γ. It passes over one filled level for every 20 anions, and up to as many empty ones that are spread over fewer than ten atoms. The optical permittivity is from r²SCAN in VASP.", "check_against_measurements": {"summary": "Barriers for holes were compared with 18 photoemission values from three groups, mostly of simple oxides on GaN. A change of insulator within one group's values was 0.63 eV off, against 1.03 eV for predicting no change, but among the metal oxides alone it was hardly better than predicting no change. Barriers for electrons failed the same check (1.6 eV off, no better than no change), and oxynitrides, the interface's own dipole and the other properties are unchecked.", "properties": {"barrier for holes": {"bar": "missed, with an error in a change of 0.63 eV, where 0.5 was allowed and predicting no change gives 1.03", "least_change_taken_as_resolved": "0.65 eV"}}, "failed": {"barrier for electrons": "an error in a change of 1.63 eV, against a bar of 0.50 and 1.60 for predicting no change"}}, "known_limit": "Against 12 measured cases on GaN and SiC, ten of this method's conduction edges were within about 0.8 eV, as often high as low. MgO's was about 3 eV too low, and that of an oxide of Al and Ti 1.5 eV too high. So a change in the barrier for electrons between insulators was no better than predicting none.", "caveats": ["By our own rule, a cell is partly crystallised if its cations' strongest Bragg peak is over half a perfect crystal's. Glassy ones have 0.15 to 0.4 of it, and some lie between.", "The hybrid's gaps of these glasses can miss those of real films by about 2 eV either way. Silica's is 9.9 eV against a measured 8.9 (Afanas'ev and Stesmans, 2000), and MgO's barriers on GaN are 2.3 eV for holes and 0.1 for electrons, against a measured 1.2 and 2.8 (Supardan and colleagues, 2019)."], "quench_ps": 14.1, "partly_crystallised": false, "density_g_cm3": 2.706, "optical_permittivity_zz": 2.913, "gap_ev": {"r2scan": 3.612, "hse06": 4.529, "dielectric_dependent_pbe0": 6.056, "dielectric_dependent_pbe0_with_vibrations": 5.898}, "cations": {"Ca": {"anions_around": 5.6, "median_bond_angstrom": 2.411}, "Si": {"anions_around": 4.0, "median_bond_angstrom": 1.67}}, "largest_force_left_ev_angstrom": 0.047, "structure_from_learned_potential": {"lattice_angstrom": [[11.852, 0.0, 0.0], [0.0, 11.852, 0.0], [0.0, 0.0, 11.852]], "sites_fractional": [["Si", 0.3192, 0.1313, 0.9581], ["O", 0.5113, 0.91, 0.4835], ["N", 0.5367, 0.8652, 0.8049], ["O", 0.2593, 0.0623, 0.0658], ["N", 0.1014, 0.2956, 0.1134], ["O", 0.6941, 0.1894, 0.2454], ["O", 0.6275, 0.7565, 0.3907], ["Si", 0.1119, 0.2785, 0.2546], ["N", 0.5652, 0.545, 0.3997], ["O", 0.8813, 0.8349, 0.25], ["O", 0.6383, 0.7664, 0.9996], ["N", 0.8431, 0.3662, 0.5774], ["N", 0.6041, 0.3219, 0.9699], ["N", 0.6334, 0.6453, 0.802], ["Si", 0.1869, 0.5124, 0.8297], ["O", 0.3242, 0.8998, 0.2333], ["Si", 0.6911, 0.6597, 0.9264], ["Si", 0.5473, 0.7382, 0.7439], ["Si", 0.935, 0.7776, 0.9378], ["Si", 0.2094, 0.3613, 0.0425], ["O", 0.2995, 0.4441, 0.7838], ["Si", 0.3186, 0.4094, 0.2778], ["Si", 0.4976, 0.0429, 0.5064], ["Ca", 0.9417, 0.4965, 0.9343], ["Si", 0.9801, 0.8663, 0.167], ["Si", 0.7192, 0.4033, 0.9578], ["Si", 0.0577, 0.9334, 0.7968], ["O", 0.2349, 0.6268, 0.1776], ["N", 0.9279, 0.8783, 0.0354], ["Ca", 0.5092, 0.4872, 0.7674], ["Ca", 0.0652, 0.6342, 0.6058], ["Si", 0.1772, 0.7333, 0.9011], ["O", 0.3011, 0.0708, 0.8427], ["O", 0.2377, 0.2637, 0.6901], ["Si", 0.8509, 0.0891, 0.571], ["Si", 0.7327, 0.2829, 0.5167], ["Ca", 0.2795, 0.8964, 0.4344], ["N", 0.7891, 0.6196, 0.3158], ["O", 0.6019, 0.4392, 0.1949], ["O", 0.9678, 0.1482, 0.5965], ["Si", 0.576, 0.8872, 0.941], ["N", 0.015, 0.1888, 0.3035], ["Ca", 0.8103, 0.8244, 0.4147], ["N", 0.6439, 0.3581, 0.4348], ["Si", 0.0771, 0.063, 0.3141], ["O", 0.4068, 0.7284, 0.4308], ["Ca", 0.2704, 0.4061, 0.5494], ["N", 0.3028, 0.4246, 0.1348], ["O", 0.0122, 0.789, 0.5142], ["N", 0.6689, 0.2756, 0.6501], ["Si", 0.5618, 0.4147, 0.3287], ["Si", 0.5333, 0.2307, 0.8947], ["O", 0.6073, 0.1397, 0.8248], ["Ca", 0.0693, 0.1014, 0.0341], ["Ca", 0.7293, 0.894, 0.1414], ["N", 0.2607, 0.6068, 0.567], ["O", 0.0773, 0.944, 0.661], ["O", 0.3626, 0.0566, 0.5082], ["O", 0.8274, 0.3774, 0.0422], ["Si", 0.0191, 0.9203, 0.5372], ["O", 0.0486, 0.6954, 0.9457], ["O", 0.0917, 0.7878, 0.1841], ["Si", 0.9456, 0.4273, 0.499], ["Si", 0.3004, 0.6923, 0.6762], ["O", 0.5403, 0.0805, 0.6299], ["O", 0.4617, 0.4407, 0.5802], ["O", 0.2764, 0.701, 0.9902], ["O", 0.6823, 0.97, 0.971], ["Si", 0.1348, 0.68, 0.2526], ["Ca", 0.8466, 0.2989, 0.2182], ["O", 0.9326, 0.5689, 0.4885], ["O", 0.5878, 0.6553, 0.2018], ["O", 0.0218, 0.0493, 0.8573], ["O", 0.3144, 0.5244, 0.3609], ["O", 0.2015, 0.7137, 0.3702], ["Si", 0.3035, 0.3022, 0.8007], ["O", 0.4145, 0.1107, 0.2157], ["O", 0.0261, 0.6008, 0.2814], ["Ca", 0.3876, 0.9689, 0.723], ["O", 0.716, 0.9764, 0.3211], ["Si", 0.3007, 0.6368, 0.4354], ["N", 0.2533, 0.2651, 0.9373], ["O", 0.6673, 0.4949, 0.6281], ["Si", 0.5719, 0.5493, 0.1109], ["O", 0.9464, 0.8449, 0.8136], ["O", 0.2142, 0.0757, 0.2858], ["O", 0.4387, 0.5792, 0.068], ["Si", 0.5267, 0.7762, 0.482], ["N", 0.4418, 0.3465, 0.3112], ["Si", 0.5816, 0.4646, 0.5232], ["O", 0.4756, 0.9121, 0.0282], ["N", 0.7663, 0.0624, 0.6816], ["Ca", 0.0448, 0.2777, 0.6918], ["N", 0.6682, 0.54, 0.0059], ["O", 0.0693, 0.4084, 0.5475], ["Si", 0.6516, 0.634, 0.3266], ["O", 0.4219, 0.6654, 0.7378], ["O", 0.4518, 0.1609, 0.9852], ["N", 0.7746, 0.1573, 0.4619], ["O", 0.0319, 0.9929, 0.2017], ["N", 0.1984, 0.6526, 0.7815], ["O", 0.5575, 0.1143, 0.4076], ["O", 0.5689, 0.7385, 0.6033], ["O", 0.0884, 0.984, 0.4306], ["Si", 0.6898, 0.1043, 0.3528], ["Ca", 0.5343, 0.2397, 0.1478], ["N", 0.781, 0.4189, 0.8251], ["Si", 0.2918, 0.5611, 0.0676], ["Ca", 0.3555, 0.1895, 0.3751], ["O", 0.2978, 0.8219, 0.6347], ["Ca", 0.8179, 0.0071, 0.8556], ["O", 0.0679, 0.4609, 0.789], ["N", 0.2148, 0.3273, 0.3346], ["Si", 0.9097, 0.5649, 0.3481], ["O", 0.4419, 0.2869, 0.8033], ["O", 0.9199, 0.4206, 0.3575], ["Si", 0.6507, 0.1395, 0.6946], ["Si", 0.3132, 0.0276, 0.193], ["Ca", 0.4114, 0.7759, 0.1228], ["O", 0.8888, 0.9628, 0.5212], ["N", 0.1946, 0.4947, 0.9742], ["Si", 0.7482, 0.3949, 0.6913], ["O", 0.1619, 0.8656, 0.8617], ["O", 0.8349, 0.6811, 0.929]]}, "structure_after_r2scan": {"lattice_angstrom": [[11.705, -0.195, -0.25], [-0.195, 12.258, 0.115], [-0.25, 0.115, 11.661]], "sites_fractional": [["Si", 0.3145, 0.1406, 0.9529], ["O", 0.4981, 0.9115, 0.4605], ["N", 0.5267, 0.8587, 0.8146], ["O", 0.2538, 0.0722, 0.0617], ["N", 0.1009, 0.2922, 0.0966], ["O", 0.6891, 0.1874, 0.2491], ["O", 0.6249, 0.7588, 0.3879], ["Si", 0.1105, 0.2722, 0.2399], ["N", 0.5693, 0.5448, 0.4026], ["O", 0.8565, 0.8482, 0.2321], ["O", 0.6631, 0.7644, 0.9934], ["N", 0.848, 0.3619, 0.5896], ["N", 0.6187, 0.3133, 0.9859], ["N", 0.6444, 0.657, 0.7921], ["Si", 0.1874, 0.5131, 0.8182], ["O", 0.3125, 0.909, 0.2281], ["Si", 0.7007, 0.6584, 0.923], ["Si", 0.5482, 0.7437, 0.7436], ["Si", 0.9453, 0.7662, 0.9311], ["Si", 0.2102, 0.3635, 0.0336], ["O", 0.3028, 0.4509, 0.7786], ["Si", 0.3141, 0.4096, 0.2785], ["Si", 0.4955, 0.0361, 0.5068], ["Ca", 0.9543, 0.4919, 0.9344], ["Si", 0.966, 0.864, 0.1581], ["Si", 0.7225, 0.4089, 0.9683], ["Si", 0.0676, 0.9237, 0.7943], ["O", 0.2187, 0.6248, 0.1688], ["N", 0.9376, 0.8706, 0.017], ["Ca", 0.5211, 0.4988, 0.7704], ["Ca", 0.0598, 0.6662, 0.6089], ["Si", 0.1857, 0.7289, 0.8955], ["O", 0.2987, 0.0762, 0.8389], ["O", 0.2507, 0.2708, 0.6832], ["Si", 0.8538, 0.0925, 0.5808], ["Si", 0.732, 0.2836, 0.5231], ["Ca", 0.2727, 0.893, 0.4315], ["N", 0.7946, 0.6319, 0.3397], ["O", 0.5985, 0.4445, 0.1957], ["O", 0.9818, 0.1375, 0.5939], ["Si", 0.5858, 0.8749, 0.9477], ["N", 0.0084, 0.1826, 0.2807], ["Ca", 0.813, 0.8293, 0.41], ["N", 0.6448, 0.362, 0.439], ["Si", 0.069, 0.0624, 0.3048], ["O", 0.4055, 0.7243, 0.4209], ["Ca", 0.268, 0.4112, 0.5459], ["N", 0.2979, 0.4305, 0.1341], ["O", 0.9996, 0.8048, 0.503], ["N", 0.6668, 0.2734, 0.655], ["Si", 0.5611, 0.4202, 0.3307], ["Si", 0.5388, 0.2346, 0.9014], ["O", 0.596, 0.1426, 0.8277], ["Ca", 0.0589, 0.0958, 0.0311], ["Ca", 0.6904, 0.9145, 0.1585], ["N", 0.256, 0.6063, 0.5627], ["O", 0.0879, 0.9395, 0.6572], ["O", 0.3596, 0.0494, 0.5134], ["O", 0.8336, 0.4004, 0.0584], ["Si", 0.0118, 0.9315, 0.5361], ["O", 0.0594, 0.6899, 0.9437], ["O", 0.0694, 0.7809, 0.191], ["Si", 0.95, 0.4193, 0.5058], ["Si", 0.303, 0.6892, 0.6706], ["O", 0.5518, 0.0623, 0.6323], ["O", 0.4649, 0.4439, 0.5845], ["O", 0.285, 0.6969, 0.9893], ["O", 0.6851, 0.9698, 0.9701], ["Si", 0.1224, 0.6735, 0.2468], ["Ca", 0.8428, 0.2972, 0.221], ["O", 0.9536, 0.5571, 0.498], ["O", 0.5969, 0.6542, 0.2014], ["O", 0.029, 0.0319, 0.8538], ["O", 0.3088, 0.5233, 0.3583], ["O", 0.1974, 0.7093, 0.3634], ["Si", 0.313, 0.3149, 0.7973], ["O", 0.411, 0.115, 0.2225], ["O", 0.0192, 0.5884, 0.2795], ["Ca", 0.3809, 0.9666, 0.7284], ["O", 0.7081, 0.9839, 0.3381], ["Si", 0.2967, 0.6338, 0.4303], ["N", 0.2572, 0.2726, 0.9298], ["O", 0.6764, 0.4904, 0.6341], ["Si", 0.5713, 0.5534, 0.1104], ["O", 0.9589, 0.8279, 0.8006], ["O", 0.2082, 0.0794, 0.2833], ["O", 0.4359, 0.5826, 0.0734], ["Si", 0.5237, 0.7836, 0.4742], ["N", 0.4381, 0.3505, 0.3166], ["Si", 0.5854, 0.4634, 0.5273], ["O", 0.5066, 0.8857, 0.058], ["N", 0.7777, 0.0788, 0.6996], ["Ca", 0.0558, 0.2682, 0.6904], ["N", 0.6588, 0.54, 0.9985], ["O", 0.0739, 0.3789, 0.5357], ["Si", 0.6545, 0.6375, 0.3336], ["O", 0.427, 0.6629, 0.7327], ["O", 0.45, 0.1668, 0.9882], ["N", 0.7744, 0.1632, 0.4709], ["O", 0.0268, 0.9854, 0.1951], ["N", 0.2018, 0.6514, 0.7761], ["O", 0.5528, 0.1178, 0.4138], ["O", 0.5661, 0.7612, 0.6025], ["O", 0.0777, 0.9918, 0.4269], ["Si", 0.6852, 0.1084, 0.3621], ["Ca", 0.5284, 0.2466, 0.1558], ["N", 0.7819, 0.419, 0.8351], ["Si", 0.2873, 0.5621, 0.0654], ["Ca", 0.3523, 0.1918, 0.3838], ["O", 0.2985, 0.8156, 0.6285], ["Ca", 0.8239, 0.9736, 0.8549], ["O", 0.067, 0.4604, 0.7729], ["N", 0.2104, 0.3233, 0.3289], ["Si", 0.9082, 0.5607, 0.358], ["O", 0.4525, 0.3052, 0.8114], ["O", 0.9028, 0.4213, 0.3645], ["Si", 0.6533, 0.1402, 0.7035], ["Si", 0.3058, 0.0352, 0.1935], ["Ca", 0.3986, 0.7726, 0.1431], ["O", 0.8775, 0.9656, 0.5346], ["N", 0.193, 0.494, 0.9648], ["Si", 0.7518, 0.3893, 0.6993], ["O", 0.1769, 0.8582, 0.8564], ["O", 0.8467, 0.6669, 0.9266]]}, "run_times": ["r²SCAN and HSE06 on the channel's crystal in our DFT code (4 atoms): 11 s on 16 vCPUs (Intel Xeon).", "melt, quench and vibrations of the glass with PET-MAD, 6 runs (124 atoms): 1,446 to 1,558 s each on 4 vCPUs (Intel Xeon).", "r²SCAN relaxation of the glass in our DFT code, 6 runs (124 atoms): 259 to 602 s each on 16 vCPUs (Intel Xeon).", "levels of the glass in our DFT code, once with HSE06 and twice with dielectric-dependent PBE0, 6 runs (124 atoms): 374 to 1,084 s each on 16 vCPUs (Intel Xeon).", "melt and quench of the insulator on the channel with PET-MAD, 10 runs (300 atoms): 548 to 1,594 s each on 16 vCPUs (AMD EPYC, Intel Xeon).", "r²SCAN relaxation of the stack in our DFT code, 10 runs (390 atoms): 411 to 1,501 s each on 16 vCPUs (Intel Xeon)."]}